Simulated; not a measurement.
{"formula": "Ra2PbO4", "space_group": "I4/mmm", "property": "lattice thermal conductivity", "of": {"temperature_K": 300}, "method": {"name": "the phonons' Boltzmann equation with three-phonon, four-phonon and isotope scattering, and wave-like tunnelling between branches, on forces from r²SCAN", "program": "The DFT code, phono3py 4.13 and FourPhonon 1.3, with our own scripts for the force constants", "known_error": "In our test of r²SCAN near 300 K on 7 crystals with such strongly damped phonons, it was typically a factor of 1.4 from the measured value, and mostly too low."}, "notes": ["The crystal is taken as perfectly ordered, and any mixing of its elements on one kind of site, as in a solid solution, would usually lower the conductivity, and greatly if their masses differ widely.", "The conductivity is a mean over directions, for the perfect lattice as it is at 0 K, whether or not that survives to this temperature.", "The force constants were fitted to the forces in 98 randomly displaced supercells, with Born charges found by perturbation theory with r²SCAN.", "The strongest bonds set the cubic forces' share, which says little of a loosely held atom.", "The carriers' medians are weighted by the heat that each mode carries, and that of the free path needn't be the product of the other two. These medians follow whichever modes still carry the heat, so more scattering can raise them.", "Branches are counted from the lowest at each wavevector.", "The phonons' mesh has 1,690 wavevectors, and a listed mode's share of the heat is that of all its equivalent wavevectors together. The modes nearest Γ also stand for the longer waves that the mesh misses, so their shares, and those of the lowest frequencies, depend on the mesh.", "Tunnelling between branches is in the conductivity, and is left out of the shares of the heat and of the medians.", "Ra is taken as one isotope, and the defects that radioactive decay leaves in a real crystal, which lower its conductivity, are left out.", "Wavevectors q are in the reciprocal axes of the conventional cell.", "The vibrations are calculated without spin–orbit coupling, which can shift them with such heavy atoms.", "The remaining notes are on the crystal's structure and ground state.", "Rough estimates, from structures that learned potentials relaxed, put some other structures of this formula higher, and DFT didn't calculate them.", "Nearly all the compounds of Ra from which the hull is built are copies of like elements' compounds, so a missing competing phase is likelier than usual.", "The gap in r²SCAN is typically 20 to 30% too narrow, by our tests."], "caution": "Some of these results are doubtful; see the notes after them.", "values": {"conductivity_W_per_m_K": 2.7, "conductivity_by_axis_W_per_m_K": {"a": 2.8, "b": 2.8, "c": 2.5}, "isotopically_pure_conductivity_W_per_m_K": 2.7, "conductivity_in_100_nm_grains_W_per_m_K": 2.0, "conductivity_by_axis_within_one_100_nm_grain_W_per_m_K": {"a": 2.1, "b": 2.1, "c": 1.6}, "frequency_below_which_heat_is_carried_in_100_nm_grains_cm-1": {"50%": 62, "90%": 261}, "percent_of_heat_by_the_lowest_three_branches_in_100_nm_grains": 49, "lattice_thermal_diffusivity_mm2_per_s": 1.4, "isochoric_heat_capacity_MJ_per_m3_K": 1.97, "heat_carriers": {"median_free_path_nm": 24, "median_speed_km_per_s": 2.0, "median_lifetime_ps": 12, "percent_of_heat_capacity_that_carries_half_the_heat": 0.97}, "frequency_below_which_heat_is_carried_cm-1": {"50%": 39, "90%": 221}, "percent_of_heat_by_frequency_cm-1": {"0 to 50": 61, "50 to 100": 15, "100 to 150": 8, "150 to 200": 5, "200 to 250": 4, "250 to 300": 3, "over 300": 5}, "percent_of_heat_by_branch": {"1": 22, "2": 19, "3": 23, "4": 2, "5": 7, "6": 2, "7 to 21": 26}, "modes_that_carry_the_most_heat": [{"branch": 3, "at": "q = (1/13, 0, 1/5)", "equivalent_wavevectors": 8, "frequency_cm-1": 30, "speed_km_per_s": 3.8, "lifetime_ps": 34, "percent_of_heat": 4.8}, {"branch": 3, "at": "q = (1/13, 0, 0)", "equivalent_wavevectors": 4, "frequency_cm-1": 24, "speed_km_per_s": 3.9, "lifetime_ps": 37, "percent_of_heat": 3.4}, {"branch": 3, "at": "q = (1/13, 1/13, 1/5)", "equivalent_wavevectors": 8, "frequency_cm-1": 37, "speed_km_per_s": 3.6, "lifetime_ps": 27, "percent_of_heat": 3.1}, {"branch": 1, "at": "q = (1/13, 0, 1/5)", "equivalent_wavevectors": 8, "frequency_cm-1": 16, "speed_km_per_s": 2.0, "lifetime_ps": 77, "percent_of_heat": 3.1}, {"branch": 3, "at": "q = (0, 0, 1/5)", "equivalent_wavevectors": 2, "frequency_cm-1": 21, "speed_km_per_s": 4.2, "lifetime_ps": 59, "percent_of_heat": 2.5}, {"branch": 1, "at": "q = (1/13, 0, 0)", "equivalent_wavevectors": 4, "frequency_cm-1": 11, "speed_km_per_s": 1.9, "lifetime_ps": 110, "percent_of_heat": 2.4}, {"branch": 3, "at": "q = (1/13, 1/13, 0)", "equivalent_wavevectors": 4, "frequency_cm-1": 32, "speed_km_per_s": 3.6, "lifetime_ps": 36, "percent_of_heat": 2.4}, {"branch": 2, "at": "q = (1/13, 0, 0)", "equivalent_wavevectors": 4, "frequency_cm-1": 13, "speed_km_per_s": 2.2, "lifetime_ps": 76, "percent_of_heat": 2.1}], "heat_capacity_weighted_anharmonic_linewidth_percent_of_frequency": 4.9, "cubic_forces_at_classical_thermal_displacements_percent_of_harmonic": 18, "four_phonon_percent_of_heat_carrying_phonons_scattering": 15, "tunnelling_percent_of_conductivity": 9}, "structure": {"cell": {"a": 4.38, "c": 13.673}, "sites": [["Ra", "4e", 0, 0, 0.3558], ["Pb", "2a", 0, 0, 0], ["O", "4c", 0, 0.5, 0], ["O", "4e", 0, 0, 0.1579]], "relaxed_in": "r²SCAN", "starting_structure": "a guess, made by putting other elements into another crystal's structure, with its cell estimated from like compounds, by learned potentials and a fit to DFT's volumes"}, "ground_state": {"method": "r²SCAN", "program": "dft", "energy_above_hull_meV_per_atom": 0, "magnetic_order": "none"}, "notes_on_the_results": {"notes": ["The conductivity would be 19% higher without four-phonon scattering, and 1% lower in the relaxation-time approximation.", "Our own correction for the longest sound waves, which phono3py's mesh samples poorly, gives 11% of the conductivity.", "The grains' walls are taken to scatter every phonon. The conductivity in grains includes 0.23 W/(m K) of tunnelling, which was calculated again with the walls' scattering added to the modes' widths. The values by axis within one grain include tunnelling.", "Tunnelling isn't calculated again for the mean values without four-phonon scattering and with one isotope of each element, but is held at 0.23 W/(m K).", "By the fitted force constants, the lowest optical mode at Γ is 62 cm⁻¹, moving the atoms mostly perpendicular to c, with 99% of its kinetic energy on Ra; and the lowest mode of the waves that double the cell, at the zone-boundary point q = (0, 0, 1), is 35 cm⁻¹, moving the atoms mostly perpendicular to c, with 57% of its kinetic energy on Ra and 34% on Pb. Under 40 cm⁻¹ the fit can be off by tens of cm⁻¹, and can hide a weak instability. A mode can be low because its atoms are heavy, so these shares needn't show which atom is held most loosely.", "At 300 K its phonons are strongly damped. Heat then also shifts their frequencies, which is left out, and can change the value by a third or more.", "A separate calculation of its harmonic spectrum, by frozen waves, found no imaginary mode at its own wavevectors."]}, "run_times": {"this_property": ["Drawing of randomly displaced supercells: 1 s on 4 vCPUs (Intel Xeon).", "r²SCAN single point, 100 runs: from 22 s (21 atoms, 18 k-points) to 2.3 min (35 atoms, 12 k-points) on 4 vCPUs, summing to 2.1 h.", "r²SCAN single point, 2 runs (35 atoms, 3×3×3 k-mesh): 28 to 34 s each on 16 vCPUs (AMD EPYC).", "r²SCAN DFPT permittivity and Born charges with their ground state (7 atoms, 147 k-points, 256-point k-mesh for the field's response in a reduced basis, 1,728-point k-mesh for the sum of the electric susceptibility): 8.4 min on 4 vCPUs (Intel Xeon).", "phono3py and FourPhonon, phonon Boltzmann transport with three-phonon scattering and randomly sampled four-phonon processes, after a fit of force constants to given forces (7 atoms, 1,690 three-phonon q-points): 4.4 min on 16 vCPUs (AMD EPYC).", "Together these used 10 vCPU-hours."]}}